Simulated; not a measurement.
{"formula": "Ca2ScMn6Si6", "space_group": "I4/mmm", "property": "electric field gradients and quadrupole couplings", "method": {"name": "r²SCAN", "program": "dft", "known_error": "In our tests on 74 crystals, none a known magnet or with a U, 83 quadrupole couplings lay typically 10% from the measured ones, but small ones can be far off, and in four salts with nearly degenerate d orbitals Fe's Mössbauer splittings were mostly 1.6 to 3 times too large."}, "notes": ["The gradients are for atoms at rest. Vzz is the tensor's principal value of largest size. A coupling is the size of eQVzz/h, for the isotope's tabulated quadrupole moment Q (Stone, IAEA, INDC(NDS)-0833, 2021). A site's number counts its element's sites in the structure's order.", "The gradients are those of the magnetic state, whose order, uneven filling of the orbitals or slight distortion can give a site a gradient or an asymmetry that the structure's symmetry forbids. Where it makes a site's atoms differ, the largest is given. An NQR line leaves out the hyperfine field of that order, which would split it.", "The remaining notes are on the crystal's structure and ground state.", "r²SCAN can give a metal moments that are too large, or that the real one lacks, and can choose the wrong order.", "r²SCAN's large moments on Mn made several metals' volumes over 5% too large in our tests."], "values": {"sites": {"Ca": {"Vzz_1e21_V_per_m2": -0.56, "asymmetry": 0.0, "isotope": "43Ca", "quadrupole_coupling_size_MHz": 0.554, "highest_NQR_line_MHz": 0.119}, "Sc": {"Vzz_1e21_V_per_m2": -1.58, "asymmetry": 0.0, "Vzz_axis": "along c", "isotope": "45Sc", "quadrupole_coupling_size_MHz": 8.4, "highest_NQR_line_MHz": 1.8}, "Mn1": {"Vzz_1e21_V_per_m2": 1.59, "asymmetry": 0.0, "isotope": "55Mn", "quadrupole_coupling_size_MHz": 12.7, "highest_NQR_line_MHz": 3.8}, "Mn2": {"Vzz_1e21_V_per_m2": 0.97, "asymmetry": 0.33, "isotope": "55Mn", "quadrupole_coupling_size_MHz": 7.77, "highest_NQR_line_MHz": 2.28}, "Si1": {"Vzz_1e21_V_per_m2": 2.57, "asymmetry": 0.0}, "Si2": {"Vzz_1e21_V_per_m2": 2.37, "asymmetry": 0.0}, "Si3": {"Vzz_1e21_V_per_m2": 0.87, "asymmetry": 0.0}}}, "structure": {"cell": {"a": 4.021, "c": 31.179}, "sites": [["Ca", "4e", 0, 0, 0.3346], ["Sc", "2a", 0, 0, 0], ["Mn", "4d", 0, 0.5, 0.25], ["Mn", "8g", 0, 0.5, 0.0808], ["Si", "4e", 0, 0, 0.1264], ["Si", "4e", 0, 0, 0.2043], ["Si", "4e", 0, 0, 0.4629]], "relaxed_in": "r²SCAN", "starting_structure": "a calculated one, made by putting other elements into a structure from the Materials Project or the Crystallography Open Database and relaxing it with the learned potential PET-OMat"}, "ground_state": {"method": "r²SCAN", "program": "dft", "energy_above_hull_meV_per_atom": 31, "magnetic_order": "antiferromagnetic"}, "notes_on_the_results": {"notes": ["At Ca, Mn1, Mn2, Si1, Si2 and Si3, a coarser mesh of k-points may change the gradient by up to a quarter, or by 0.04 × 10²¹ V/m² where it is small."]}, "run_times": {"this_property": ["r²SCAN single point with electric field gradients, 2 runs (15 atoms, spin-polarised): 45 s (400 k-points) and 76 s (784 k-points) on 16 vCPUs (AMD EPYC)."]}}